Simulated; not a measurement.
{"formula": "CsH2F3", "space_group": "P2_12_12_1", "property": "band gap", "method": {"name": "HSE06, without phonons or spin–orbit coupling, but for the values that name the coupling", "program": "dft"}, "notes": ["Coordinates of k are in the reciprocal axes of the conventional cell."], "values": {"band_gap_eV": 9.26, "gap_type": "direct", "valence_top_at": "Γ", "conduction_bottom_at": "Γ", "least_direct_gap_eV": 9.26, "band_gap_with_spin_orbit_eV": 9.25}, "structure": {"cell": {"a": 7.399, "b": 9.014, "c": 11.399}, "sites": [["Cs", "4a", 0.0182, 0.1446, 0.3898], ["Cs", "4a", 0.0228, 0.2159, 0.8407], ["H", "4a", 0.0229, 0.235, 0.1158], ["H", "4a", 0.038, 0.4105, 0.5589], ["H", "4a", 0.2034, 0.4795, 0.3811], ["H", "4a", 0.2122, 0.0036, 0.1281], ["F", "4a", 0.0643, 0.8725, 0.8896], ["F", "4a", 0.077, 0.8086, 0.4005], ["F", "4a", 0.1587, 0.1446, 0.1373], ["F", "4a", 0.1724, 0.4624, 0.4972], ["F", "4a", 0.236, 0.0993, 0.6257], ["F", "4a", 0.236, 0.4888, 0.2963]], "relaxed_in": "r²SCAN", "starting_structure": "a calculated one from the Materials Project"}, "ground_state": {"method": "r²SCAN", "program": "dft", "energy_above_hull_meV_per_atom": 0, "band_gap_eV": 7.96, "magnetic_order": "none"}, "notes_on_the_results": {"notes": ["The valence bands are as high at a point near k = (0.25, 0, 0), to within 0.01 eV.", "The gap with spin–orbit coupling is HSE06's, less the 0.01 eV that the coupling takes from the gap in r²SCAN on this structure."], "on_the_method": {"known_error": "In our tests on 19 halides to which it gave over 6 eV, HSE06 was 2 eV narrower than the measured gap on average."}}, "run_times": {"this_property": ["HSE06 single point with band energies (48 atoms, 8 k-points, bands at 5 k-points): 64 s on 32 vCPUs (Intel Xeon).", "r²SCAN+SOC single point with band energies (48 atoms, 18 k-points, with a search for the band edges over many further k-points): 4.2 min on 16 vCPUs (AMD EPYC).", "Together these used 1.7 vCPU-hours.", "Of these, the runs added for a study of the band edges with spin–orbit coupling (methods run: r²SCAN+SOC) used 66 vCPU-minutes.", "A calculation may also rest on runs that weren't added for it."]}}